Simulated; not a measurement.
{"formula": "CsLi2(NH2)3", "space_group": "Cmcm", "property": "shifts of the vibrations at Γ with pressure", "method": {"name": "harmonic modes at Γ, from force constants by displacements in r²SCAN+rVV10, in cells with 2% less and more volume, with the shape and atoms relaxed", "program": "The DFT code, with our own scripts for the modes and their slopes", "known_error": "In our tests on 14 insulators without moments, half of 62 measured slopes, all under 10 cm⁻¹ per GPa, were met within 0.4, and nine in ten within 1.1."}, "notes": ["A Grüneisen parameter is −d ln ν/d ln V, and a slope is that times the frequency over the bulk modulus, both at zero pressure and 0 K.", "A line whose frequency is imaginary or zero is given no shift.", "Under 50 cm⁻¹ neither a Grüneisen parameter nor a slope counts as a value, since a small error in the forces can change them much.", "In our tests, two codes' Grüneisen parameters differed by up to 0.15 for lines above 170 cm⁻¹, and mostly by up to 0.4 for those from 90 to 150, and none under 90 was compared. For a line near 90 cm⁻¹ that pressure softens fast, they were −5.9 and −4.4.", "Polar modes are taken at their transverse frequencies.", "A negative frequency is an imaginary one.", "Wavevectors q are in the reciprocal axes of the conventional cell. After ≡ comes the shortest equivalent one.", "The remaining notes are on the crystal's structure and ground state.", "The gap in r²SCAN+rVV10 is typically 20 to 30% too narrow, by our tests."], "caution": "Some of these results are doubtful; see the notes after them.", "structure": {"cell": {"a": 8.626, "b": 10.992, "c": 5.362}, "sites": [["Cs", "4c", 0, 0.2052, 0.25], ["Li", "8e", 0.3561, 0, 0], ["N", "4c", 0, 0.5966, 0.25], ["N", "8g", 0.2268, 0.9027, 0.25], ["H", "8g", 0.0913, 0.6559, 0.25], ["H", "8g", 0.1181, 0.9397, 0.25], ["H", "8g", 0.2026, 0.812, 0.25]], "relaxed_in": "r²SCAN+rVV10", "starting_structure": "a measured one from the Crystallography Open Database"}, "values": {"highest_mode_slope_cm-1_per_GPa": null, "highest_mode_gruneisen_parameter": null, "least_gruneisen_parameter_of_modes_from_50_cm-1": null, "modes": [{"frequency_cm-1": -123, "symmetry": "B1u", "allowed_in": "infrared", "gruneisen_parameter": null, "slope_cm-1_per_GPa": null, "kinetic_energy_and_motion": "H 77%, Li 16%; turns NH₂ groups"}, {"frequency_cm-1": -75, "symmetry": "Au", "allowed_in": "neither Raman nor infrared", "gruneisen_parameter": null, "slope_cm-1_per_GPa": null, "kinetic_energy_and_motion": "N 49%, H 40%"}, {"frequency_cm-1": 26, "symmetry": "B2g", "allowed_in": "Raman", "gruneisen_parameter": null, "slope_cm-1_per_GPa": null, "kinetic_energy_and_motion": "H 97%; turns NH₂ groups"}, {"frequency_cm-1": 36, "symmetry": "B3g", "allowed_in": "Raman", "gruneisen_parameter": null, "slope_cm-1_per_GPa": null, "kinetic_energy_and_motion": "Cs 98%"}, {"frequency_cm-1": 45, "symmetry": "B1g", "allowed_in": "Raman", "gruneisen_parameter": null, "slope_cm-1_per_GPa": null, "kinetic_energy_and_motion": "Cs 89%"}, {"frequency_cm-1": 51, "symmetry": "Ag", "allowed_in": "Raman", "gruneisen_parameter": null, "slope_cm-1_per_GPa": null, "kinetic_energy_and_motion": "Cs 99%"}, {"frequency_cm-1": 60, "symmetry": "B3u", "allowed_in": "infrared", "gruneisen_parameter": null, "slope_cm-1_per_GPa": null, "kinetic_energy_and_motion": "N 42%, Cs 29%, Li 18%"}, {"frequency_cm-1": 75, "symmetry": "B2u", "allowed_in": "infrared", "gruneisen_parameter": null, "slope_cm-1_per_GPa": null, "kinetic_energy_and_motion": "N 49%, Cs 31%"}, {"frequency_cm-1": 85, "symmetry": "B2g", "allowed_in": "Raman", "gruneisen_parameter": null, "slope_cm-1_per_GPa": null, "kinetic_energy_and_motion": "N 69%, Li 19%; shifts NH₂ groups"}, {"frequency_cm-1": 88, "symmetry": "B1g", "allowed_in": "Raman", "gruneisen_parameter": null, "slope_cm-1_per_GPa": null, "kinetic_energy_and_motion": "N 70%; shifts NH₂ groups"}, {"frequency_cm-1": 90, "symmetry": "B1u", "allowed_in": "infrared", "gruneisen_parameter": null, "slope_cm-1_per_GPa": null, "kinetic_energy_and_motion": "N 53%, Cs 30%"}, {"frequency_cm-1": 176, "symmetry": "B3g", "allowed_in": "Raman", "gruneisen_parameter": null, "slope_cm-1_per_GPa": null, "kinetic_energy_and_motion": "N 81%, H 16%; shifts NH₂ groups"}, {"frequency_cm-1": 193, "symmetry": "B2u", "allowed_in": "infrared", "gruneisen_parameter": null, "slope_cm-1_per_GPa": null, "kinetic_energy_and_motion": "N 87%; shifts NH₂ groups"}, {"frequency_cm-1": 196, "symmetry": "B1g", "allowed_in": "Raman", "gruneisen_parameter": null, "slope_cm-1_per_GPa": null, "kinetic_energy_and_motion": "H 48%, N 38%"}, {"frequency_cm-1": 222, "symmetry": "Ag", "allowed_in": "Raman", "gruneisen_parameter": null, "slope_cm-1_per_GPa": null, "kinetic_energy_and_motion": "N 80%; shifts NH₂ groups"}, {"frequency_cm-1": 227, "symmetry": "B1u", "allowed_in": "infrared", "gruneisen_parameter": null, "slope_cm-1_per_GPa": null, "kinetic_energy_and_motion": "N 57%, H 34%; shifts NH₂ groups"}, {"frequency_cm-1": 230, "symmetry": "Au", "allowed_in": "neither Raman nor infrared", "gruneisen_parameter": null, "slope_cm-1_per_GPa": null, "kinetic_energy_and_motion": "H 84%, Li 16%; turns NH₂ groups"}, {"frequency_cm-1": 231, "symmetry": "B1g", "allowed_in": "Raman", "gruneisen_parameter": null, "slope_cm-1_per_GPa": null, "kinetic_energy_and_motion": "N 77%, H 19%; shifts NH₂ groups"}, {"frequency_cm-1": 232, "symmetry": "B3u", "allowed_in": "infrared", "gruneisen_parameter": null, "slope_cm-1_per_GPa": null, "kinetic_energy_and_motion": "N 85%; shifts NH₂ groups"}, {"frequency_cm-1": 244, "symmetry": "B2g", "allowed_in": "Raman", "gruneisen_parameter": null, "slope_cm-1_per_GPa": null, "kinetic_energy_and_motion": "H 50%, Li 48%"}, {"frequency_cm-1": 246, "symmetry": "Ag", "allowed_in": "Raman", "gruneisen_parameter": null, "slope_cm-1_per_GPa": null, "kinetic_energy_and_motion": "N 84%; shifts NH₂ groups"}, {"frequency_cm-1": 262, "symmetry": "B3u", "allowed_in": "infrared", "gruneisen_parameter": null, "slope_cm-1_per_GPa": null, "kinetic_energy_and_motion": "H 57%, N 41%; shifts NH₂ groups"}, {"frequency_cm-1": 295, "symmetry": "B3g", "allowed_in": "Raman", "gruneisen_parameter": null, "slope_cm-1_per_GPa": null, "kinetic_energy_and_motion": "N 63%, H 37%; shifts NH₂ groups"}, {"frequency_cm-1": 309, "symmetry": "B2g", "allowed_in": "Raman", "gruneisen_parameter": null, "slope_cm-1_per_GPa": null, "kinetic_energy_and_motion": "H 66%, Li 24%; turns NH₂ groups"}, {"frequency_cm-1": 311, "symmetry": "B2u", "allowed_in": "infrared", "gruneisen_parameter": null, "slope_cm-1_per_GPa": null, "kinetic_energy_and_motion": "N 80%; shifts NH₂ groups"}, {"frequency_cm-1": 313, "symmetry": "B1g", "allowed_in": "Raman", "gruneisen_parameter": null, "slope_cm-1_per_GPa": null, "kinetic_energy_and_motion": "N 56%, H 25%, Li 19%"}, {"frequency_cm-1": 313, "symmetry": "B1u", "allowed_in": "infrared", "gruneisen_parameter": null, "slope_cm-1_per_GPa": null, "kinetic_energy_and_motion": "H 47%, N 28%, Li 25%; turns NH₂ groups"}, {"frequency_cm-1": 319, "symmetry": "Ag", "allowed_in": "Raman", "gruneisen_parameter": null, "slope_cm-1_per_GPa": null, "kinetic_energy_and_motion": "N 75%, H 21%; shifts NH₂ groups"}, {"frequency_cm-1": 321, "symmetry": "Au", "allowed_in": "neither Raman nor infrared", "gruneisen_parameter": null, "slope_cm-1_per_GPa": null, "kinetic_energy_and_motion": "N 38%, Li 37%, H 25%"}, {"frequency_cm-1": 324, "symmetry": "B3g", "allowed_in": "Raman", "gruneisen_parameter": null, "slope_cm-1_per_GPa": null, "kinetic_energy_and_motion": "H 59%, N 32%; turns NH₂ groups"}, {"frequency_cm-1": 349, "symmetry": "B1g", "allowed_in": "Raman", "gruneisen_parameter": null, "slope_cm-1_per_GPa": null, "kinetic_energy_and_motion": "H 74%, Li 23%; turns NH₂ groups"}, {"frequency_cm-1": 352, "symmetry": "B3u", "allowed_in": "infrared", "gruneisen_parameter": null, "slope_cm-1_per_GPa": null, "kinetic_energy_and_motion": "H 70%, N 24%; turns NH₂ groups"}, {"frequency_cm-1": 385, "symmetry": "B1u", "allowed_in": "infrared", "gruneisen_parameter": null, "slope_cm-1_per_GPa": null, "kinetic_energy_and_motion": "H 53%, Li 30%, N 16%; turns NH₂ groups"}, {"frequency_cm-1": 399, "symmetry": "B2u", "allowed_in": "infrared", "gruneisen_parameter": null, "slope_cm-1_per_GPa": null, "kinetic_energy_and_motion": "H 75%; turns NH₂ groups"}, {"frequency_cm-1": 411, "symmetry": "B2g", "allowed_in": "Raman", "gruneisen_parameter": null, "slope_cm-1_per_GPa": null, "kinetic_energy_and_motion": "Li 77%, N 16%"}, {"frequency_cm-1": 415, "symmetry": "Au", "allowed_in": "neither Raman nor infrared", "gruneisen_parameter": null, "slope_cm-1_per_GPa": null, "kinetic_energy_and_motion": "H 74%; turns NH₂ groups"}, {"frequency_cm-1": 422, "symmetry": "B3g", "allowed_in": "Raman", "gruneisen_parameter": null, "slope_cm-1_per_GPa": null, "kinetic_energy_and_motion": "Li 59%, H 27%"}, {"frequency_cm-1": 422, "symmetry": "B3u", "allowed_in": "infrared", "gruneisen_parameter": null, "slope_cm-1_per_GPa": null, "kinetic_energy_and_motion": "Li 45%, N 35%, H 19%"}, {"frequency_cm-1": 434, "symmetry": "Ag", "allowed_in": "Raman", "gruneisen_parameter": null, "slope_cm-1_per_GPa": null, "kinetic_energy_and_motion": "H 79%, N 19%; turns NH₂ groups"}, {"frequency_cm-1": 437, "symmetry": "B1u", "allowed_in": "infrared", "gruneisen_parameter": null, "slope_cm-1_per_GPa": null, "kinetic_energy_and_motion": "Li 73%"}, {"frequency_cm-1": 448, "symmetry": "Au", "allowed_in": "neither Raman nor infrared", "gruneisen_parameter": null, "slope_cm-1_per_GPa": null, "kinetic_energy_and_motion": "H 77%, Li 23%; turns NH₂ groups"}, {"frequency_cm-1": 503, "symmetry": "B3u", "allowed_in": "infrared", "gruneisen_parameter": null, "slope_cm-1_per_GPa": null, "kinetic_energy_and_motion": "H 53%, N 24%, Li 23%; turns NH₂ groups"}, {"frequency_cm-1": 504, "symmetry": "B1g", "allowed_in": "Raman", "gruneisen_parameter": null, "slope_cm-1_per_GPa": null, "kinetic_energy_and_motion": "Li 60%, N 21%, H 19%"}, {"frequency_cm-1": 518, "symmetry": "B3g", "allowed_in": "Raman", "gruneisen_parameter": null, "slope_cm-1_per_GPa": null, "kinetic_energy_and_motion": "H 83%; turns NH₂ groups"}, {"frequency_cm-1": 539, "symmetry": "B2u", "allowed_in": "infrared", "gruneisen_parameter": null, "slope_cm-1_per_GPa": null, "kinetic_energy_and_motion": "Li 70%"}, {"frequency_cm-1": 547, "symmetry": "B2g", "allowed_in": "Raman", "gruneisen_parameter": null, "slope_cm-1_per_GPa": null, "kinetic_energy_and_motion": "H 68%, Li 30%; turns NH₂ groups"}, {"frequency_cm-1": 554, "symmetry": "B1g", "allowed_in": "Raman", "gruneisen_parameter": null, "slope_cm-1_per_GPa": null, "kinetic_energy_and_motion": "Li 69%, H 28%"}, {"frequency_cm-1": 554, "symmetry": "Ag", "allowed_in": "Raman", "gruneisen_parameter": null, "slope_cm-1_per_GPa": null, "kinetic_energy_and_motion": "Li 81%"}, {"frequency_cm-1": 565, "symmetry": "B1u", "allowed_in": "infrared", "gruneisen_parameter": null, "slope_cm-1_per_GPa": null, "kinetic_energy_and_motion": "H 69%, Li 26%; turns NH₂ groups"}, {"frequency_cm-1": 566, "symmetry": "B2u", "allowed_in": "infrared", "gruneisen_parameter": null, "slope_cm-1_per_GPa": null, "kinetic_energy_and_motion": "Li 87%"}, {"frequency_cm-1": 574, "symmetry": "B3g", "allowed_in": "Raman", "gruneisen_parameter": null, "slope_cm-1_per_GPa": null, "kinetic_energy_and_motion": "H 77%, Li 18%; turns NH₂ groups"}, {"frequency_cm-1": 1544, "symmetry": "B1g", "allowed_in": "Raman", "gruneisen_parameter": null, "slope_cm-1_per_GPa": null, "kinetic_energy_and_motion": "H 92%; bends NH₂ groups"}, {"frequency_cm-1": 1545, "symmetry": "Ag", "allowed_in": "Raman", "gruneisen_parameter": null, "slope_cm-1_per_GPa": null, "kinetic_energy_and_motion": "H 93%; bends NH₂ groups"}, {"frequency_cm-1": 1545, "symmetry": "B3u", "allowed_in": "infrared", "gruneisen_parameter": null, "slope_cm-1_per_GPa": null, "kinetic_energy_and_motion": "H 93%; bends NH₂ groups"}, {"frequency_cm-1": 1546, "symmetry": "B2u", "allowed_in": "infrared", "gruneisen_parameter": null, "slope_cm-1_per_GPa": null, "kinetic_energy_and_motion": "H 93%; bends NH₂ groups"}, {"frequency_cm-1": 1588, "symmetry": "Ag", "allowed_in": "Raman", "gruneisen_parameter": null, "slope_cm-1_per_GPa": null, "kinetic_energy_and_motion": "H 93%; bends NH₂ groups"}, {"frequency_cm-1": 1603, "symmetry": "B2u", "allowed_in": "infrared", "gruneisen_parameter": null, "slope_cm-1_per_GPa": null, "kinetic_energy_and_motion": "H 92%; bends NH₂ groups"}, {"frequency_cm-1": 3393, "symmetry": "Ag", "allowed_in": "Raman", "gruneisen_parameter": null, "slope_cm-1_per_GPa": null, "kinetic_energy_and_motion": "H 95%; stretches N–H symmetrically"}, {"frequency_cm-1": 3394, "symmetry": "B2u", "allowed_in": "infrared", "gruneisen_parameter": null, "slope_cm-1_per_GPa": null, "kinetic_energy_and_motion": "H 95%; stretches N–H symmetrically"}, {"frequency_cm-1": 3415, "symmetry": "B1g", "allowed_in": "Raman", "gruneisen_parameter": null, "slope_cm-1_per_GPa": null, "kinetic_energy_and_motion": "H 95%; stretches N–H symmetrically"}, {"frequency_cm-1": 3416, "symmetry": "B3u", "allowed_in": "infrared", "gruneisen_parameter": null, "slope_cm-1_per_GPa": null, "kinetic_energy_and_motion": "H 95%; stretches N–H symmetrically"}, {"frequency_cm-1": 3421, "symmetry": "Ag", "allowed_in": "Raman", "gruneisen_parameter": null, "slope_cm-1_per_GPa": null, "kinetic_energy_and_motion": "H 95%; stretches N–H symmetrically"}, {"frequency_cm-1": 3421, "symmetry": "B2u", "allowed_in": "infrared", "gruneisen_parameter": null, "slope_cm-1_per_GPa": null, "kinetic_energy_and_motion": "H 96%; stretches N–H symmetrically"}, {"frequency_cm-1": 3465, "symmetry": "B1g", "allowed_in": "Raman", "gruneisen_parameter": null, "slope_cm-1_per_GPa": null, "kinetic_energy_and_motion": "H 92%; stretches N–H antisymmetrically"}, {"frequency_cm-1": 3466, "symmetry": "B3u", "allowed_in": "infrared", "gruneisen_parameter": null, "slope_cm-1_per_GPa": null, "kinetic_energy_and_motion": "H 92%; stretches N–H antisymmetrically"}, {"frequency_cm-1": 3494, "symmetry": "B1g", "allowed_in": "Raman", "gruneisen_parameter": null, "slope_cm-1_per_GPa": null, "kinetic_energy_and_motion": "H 92%; stretches N–H antisymmetrically"}, {"frequency_cm-1": 3494, "symmetry": "B3u", "allowed_in": "infrared", "gruneisen_parameter": null, "slope_cm-1_per_GPa": null, "kinetic_energy_and_motion": "H 92%; stretches N–H antisymmetrically"}, {"frequency_cm-1": 3495, "symmetry": "B2u", "allowed_in": "infrared", "gruneisen_parameter": null, "slope_cm-1_per_GPa": null, "kinetic_energy_and_motion": "H 92%; stretches N–H antisymmetrically"}, {"frequency_cm-1": 3496, "symmetry": "Ag", "allowed_in": "Raman", "gruneisen_parameter": null, "slope_cm-1_per_GPa": null, "kinetic_energy_and_motion": "H 92%; stretches N–H antisymmetrically"}], "bulk_modulus_GPa": 23, "percent_change_of_axes_for_1_percent_of_volume": {"a": 0.34, "b": 0.41, "c": 0.25}}, "ground_state": {"method": "r²SCAN+rVV10", "program": "dft", "energy_above_hull_meV_per_atom": 0, "magnetic_order": "none"}, "notes_on_the_results": {"notes": ["The line at 230 cm⁻¹ moves too unevenly on the two sides to have a single slope. Squeezing and stretching give Grüneisen parameters of −2.61 and −1.52. Any other figure for such a line is the mean of the two sides', and counts as no value.", "The line at 26 cm⁻¹ would turn imaginary within the range of volume, so its slope holds only close to the relaxed crystal.", "An imaginary frequency means that in r²SCAN+rVV10 the crystal would distort along that vibration. Moving the atoms along the vibration at 123i cm⁻¹ would lower the space group to Cmc2_1.", "No shift counts as a value, since the structure is unstable as calculated.", "Its harmonic spectrum, by frozen waves, has a mode of 145i cm⁻¹ at the zone-boundary point q = (1, 0, 0) ≡ (0, 1, 0), so the crystal may distort at 0 K, and all of this is for the undistorted structure.", "The remaining notes are on the crystal's structure and ground state.", "Learned potentials relaxed some other structures of this formula and put them higher, and DFT didn't calculate them, so one may still be lower."]}, "run_times": {"this_property": ["r²SCAN+rVV10 relaxation in a fixed cell, 8 runs (24 atoms, 180 k-points): from 8 s (1 step) to 14 s (5 steps) on 16 vCPUs (AMD EPYC), summing to 96 s.", "r²SCAN+rVV10 finite-difference Γ-point phonons with their ground state, 3 runs (24 atoms, 75 k-points): 1.7 to 2.1 min each on 16 vCPUs (Intel Xeon), summing to 5.8 min.", "Together these used 2.0 vCPU-hours."]}}